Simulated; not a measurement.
{"film": "Ni2Si", "face": "δ-Ni₂Si(100)", "precursor": "NiCl2", "co_reactants": ["SiH3N(CH3)2"], "about": "A calculated cycle of thermal atomic layer deposition (ALD), in growth on one face of the film itself, so it says nothing of nucleation on another material. Its values are calculated, and use a measurement only where they say so. The precursor and the process may never have been tried, and volatility wasn't calculated. * marks an adsorbed species, (g) a gas and (s) a solid. Formulas show which atoms are joined, and no multiple bonds.", "caveat": "In rev-vdW-DF2's tests of this slab with Cl, CO and an adatom, a finer k-mesh than the energies' moved an energy of adsorption by up to 0.007 eV (0.5%), a wider cell (where the site was the same) by 0.009 eV (0.7%), and more held layers by 0.07 eV (5.0%), where the percentages are of those energies' mean size. The film is taken to be this form of the crystal, though it may grow in another, or be amorphous.", "series": ["Thermal ALD on δ-Ni₂Si(100) with SiH3N(CH3)2, in which the metal's precursor changes", "Thermal ALD on δ-Ni₂Si(100) from NiCl2, in which the co-reactant changes", "Thermal ALD from NiCl2 and SiH3N(CH3)2, in which the film or its face changes"], "conditions": "NiCl2 at 10 Pa for 2 s, then SiH3N(CH3)2 at 100 Pa for 10 s, each followed by 5 s in vacuum. Single NiCl2 units are in equilibrium with larger molecules, which are taken to land as such units with no barrier.", "method": {"slab": "The slab was cut from the crystal at rev-vdW-DF2's lattice (a = 5.016, b = 3.715, c = 7.040 Å), and is 6.9 Å thick, with its lowest 44% of atoms held and Ni outermost. In rev-vdW-DF2 it had the lowest surface energy, by only 1 to 3%, of 57 endings of 9 low-index faces that aren't polar, each in its smallest cell, at chemical potentials midway between those of the film's equilibria with its two neighbouring solids.", "dft": "Plane-wave PAW DFT in our DFT code. Each adsorbed fragment and each step was calculated alone on a slab about 11 to 14 Å wide. Learned potentials proposed poses and paths, and rev-vdW-DF2 gave the structures and the adsorbates' harmonic vibrations. r²SCAN+rVV10, optB88-vdW and RPBE are single points on those. optB88-vdW is close kin to rev-vdW-DF2, so their agreement shows little. RPBE has no dispersion, and can leave a molecule unbound on those structures, which acts as a false barrier to its landing, so its kinetics means little for bulky precursors.", "network": "The steps were listed by rule: the loss of each ligand, the scissions of small fragments, chosen transfers of H and of ligands, and the ways to volatile products. A step outside that list may be faster. A metal complex or silane that any of our cycles doses is taken only in the pose in which it lands, even where a step makes it on the face. Some have a form that is lower by 0.2 to about 2 eV, so such a step can be far too slow. A larger ligand breaks down only by the one or two routes that a rough search with the learned potential PET-MAD found easiest, and takes H in one order. That choice matters: for one Ru precursor, adding other cycles' carbon fragments cut the growth 7 to 600 times, and the precursor's own deposition thousands of times.", "rates": "Harmonic transition-state theory, on the adsorbates' own modes less a saddle's lowest, with those under 50 cm⁻¹ raised to that, and ideal gases with their full entropy. There's no tunnelling, and equivalent paths count once. Diffusion and a molecule's landing in its adsorbed state are assumed to have no barrier. An atom joins or leaves a solid, with no barrier, as a bare adatom. On a flat face a lone one usually lies well above the solid, so the last ligand may leave more easily at a real step or island. A metal atom can also do so with one of the face's O, as at a kink, and in a further run with one halogen. Either can give etching, which may or may not be real. Where DFT's layers of a compound film's own elements, or of Al or Zn, gather into islands, atoms also pass straight between those and the solids, which can speed etching as well as growth, though a step's values are a lone adatom's. Other atoms first have to leave theirs.", "simulation": "Our own mean-field rate equations, with 15 sites a nm² and nothing fitted to measurements, ran from the clean face for up to 100 cycles. Residues can go on building up for thousands, so even a growth that isn't marked as still changing may later fall, or stop. By-products never return, one with a metal, Si or B but no C or H leaves no faster than its vapour pressure in that functional allows (where it isn't also a reactant, and the calculated solids and 100 Pa of O2 can make it up; RPBE's is often many powers of ten above the others', and can give false etching), and the face keeps its structure. In a cycle, residues stay on top and block the face, and a solid that their chemical potentials favour is only noted. The precursor was also run by itself, on the steps that all its cycles on this face share, and once more with its metal's carbides, nitrides, oxides and phosphides free to grow and one atomic layer of the film within reach. Any carbon of its own can also become graphite, with no barrier, in a third such run, and in no other. In those three its own O, and its N except on a nitride, are crowded as its other fragments are. No other solid has a surface of its own, so the model can miss the growth of an oxide that ends a real window. The cycles ended sooner only where they repeated exactly, or were very slow to integrate. Any others are marked as still changing if their deposit varied by over 5% plus 0.005 atoms a nm² in the last 30, unless they swing. A swing's mean can depend on the time steps. The metal and each calculated compound of the film's two elements can grow, with no barrier to nucleation or to mixing, though a bare metal atom reaches a compound only through its pure solid, and one atomic layer of the earlier film can react in each cycle, or in the whole of a reactant's run by itself. Many windows rest on that depth. Si or B that nothing takes up stays adsorbed, so its dose limits itself by assumption. Bare foreign adatoms that are under 1e-20 a site name no solid, unless the face also holds islands of them, or bare carbon chains.", "crowding": "A fragment's binding weakens as in DFT's layers of it, or of one with the same two or more atoms other than H, and steeply beyond the densest, which a small cell can make too sharp for a large ligand. Any other, and NH3, is raised by the layer's spreading pressure times its van der Waals footprint, and if it's volatile by at most its binding. Any attraction in DFT's layers is left out, unless single atoms gather into islands. A gas with a calculated vapour pressure counts as volatile above 1e-4 Pa, a sharp switch that can itself start or stop the growth. Only this cycle's own layers lend their curves, so another cycle on this face may crowd the same fragment differently. A molecule that may lie on top of the layer takes almost no room, so one that evaporates slowly can pile up past a layer. A metal complex's saddle is raised as its reactants are, and any other by the mean of its two sides. There are no hydrogen bonds between unlike species, so NH3 and H2O are hindered too much. In 5678 of our rev-vdW-DF2 calculations of a fragment or a saddle in a layer of another, made after this rule was chosen, the mean rise was 0.52 eV, and 0.80 eV by this rule, whose mean error was 0.50 eV (77% of the rises' mean size). 40% of those layers were of O, CO, Cl or F, and 75% on pure metals. A full layer can jam, since a step's products need their whole size in it, which can give a false lack of growth. Growth can be very sensitive to those sizes: making one residue 7% smaller cut one cycle's a hundredfold, and giving fragments that differ only in H their own sizes, in place of one, moved some onsets by over 200 K, in several functionals alike. The model also assumes that H crowds only H, that bare metal atoms crowd only each other, that a co-reactant's own O, N, halogen, Si, B, Al or Zn species crowd only each other (but for O beside a halide or oxide precursor), and that all the rest crowd each other. In DFT's layers those groups do crowd each other. The assumption stands in for a real layer's defects and for reactions on top of it, so the groups' amounts can add up to more than a real face holds. One further run has a single group. Where a layer was calculated in two cells, and its lone fragment binds more strongly in the wider one than in the narrower, that gain is left out, as is any smaller repulsion."}, "checks_against_measurements": ["This model missed our pass mark against published processes (70% of each outcome right, and temperatures within 50 K, better than guessing their median and 75% in order). So did an earlier version, whose cases guided its changes. It ran at its own doses, on flat faces, and is fitted to no case, but wasn't built blind to any. Growth counted, self-limited or not, at any temperature that the paper tried, unless one foreign solid stayed favoured. The figures are rev-vdW-DF2's. Its new cases are too few for a pass. Of 6 processes that grew the metal, it grew it in 3, but all of those are just old cases with one more dose. In 6 that grew an oxide or a nitride, it grew no metal, but nothing else either. For 7 precursors, its temperatures of decomposition were a mean 219 K from the published ones (42% of the absolute temperature; +162 K with its sign), or 120 K (23%; +40 K) if their carbon can become graphite, against 85 K for guessing their median. Many of the published ones are only upper bounds, and one is disputed. On the old cases, which are no test of the changes, it grew the metal in 19 of the 24 that did (RPBE in 4, and rev-vdW-DF2 in 2 if every adsorbate crowds every other), and wrongly in 3 of the 11 that didn't. It was off by 78 K (16%; +58 K) in 18 lowest reported temperatures of growth, against 47 K for guessing, and by 267 K (50%; +255 K) in 8 of decomposition, or 126 K (24%; +37 K) with graphite, against 86 K. Temperatures outside 50 to 650 °C count as those ends, and without graphite 9 of the 15 precursors didn't decompose below 650 °C. Most of the processes that grew the metal burn the ligands of Ru, Rh or Ir, and none confirms the model's growth from a chloride, or of a silicide or an aluminide.", "Against the tabulated enthalpies of 26 whole reactions of 12 precursors (halides, carbonyls and RuO₄), for each molecule of precursor, the mean absolute error was 1.57 eV (47% of the mean size) in rev-vdW-DF2, 1.59 (47%) in r²SCAN+rVV10, 1.94 (57%) in optB88-vdW and 1.76 (52%) in RPBE. Every one was too far uphill in every method, so the methods' spread doesn't show this error. VASP repeated three of them in all but RPBE, and was a further 0.05 to 0.36 eV uphill (2% to 13% of the error). In rev-vdW-DF2, 93 differences between them of over 0.3 eV (5.1 on average) were 15% off, and 95% had the right sign. So rev-vdW-DF2 missed our pass mark (0.5 eV and 15%). For 3 that burn two precursors' ligands, the mean absolute error was 5.53 eV (8.9% of the mean size) in rev-vdW-DF2, 4.46 (7.1%) in r²SCAN+rVV10, 5.67 (9.1%) in optB88-vdW and 4.88 (7.8%) in RPBE. So rev-vdW-DF2 missed our pass mark (the same).", "Against 15 barriers of small molecules on Ru, Rh, Ir and NiAl, derived from measurements (three are those of functionals that match molecular beams, one of them RPBE), the mean absolute error was 0.41 eV (46% of the mean size) in rev-vdW-DF2, 0.50 (55%) in r²SCAN+rVV10, 0.35 (39%) in optB88-vdW and 0.16 (18%) in RPBE. On average rev-vdW-DF2 put the 7 from the gas 0.56 eV (77%) too low, the 5 splittings on the surface 0.29 eV (31%) too low and the 3 recombinations 0.28 eV (22%) too high. In rev-vdW-DF2, 29 differences between them of over 0.2 eV (0.87 on average) were 58% off, and 86% had the right sign. So rev-vdW-DF2 missed our pass mark (0.2 eV and 25%, with differences under 50% off and 85% right in sign). RPBE met it. Trends between faces are barely tested. No measured case had a halogen, a precursor or a large ligand, or was on Mo or a silicide.", "Against 9 binding energies of H, O and small molecules on Ru, Rh and Ir, derived from measurements, the mean absolute error was 0.33 eV (29% of the mean size) in rev-vdW-DF2, 0.49 (43%) in r²SCAN+rVV10, 0.33 (29%) in optB88-vdW and 0.29 (25%) in RPBE. In rev-vdW-DF2, all of them were too strong. RPBE's error is mostly that of NH₃ and two alkanes, which it binds too weakly or not at all. In rev-vdW-DF2, 7 differences between them of over 0.2 eV (0.61 on average) were 25% off, and 100% had the right sign. So rev-vdW-DF2 missed our pass mark (0.2 eV and 25%, with differences under 50% off and 85% right in sign). Trends between faces are barely tested. No measured case had a halogen, a precursor or a large ligand, or was on Mo or a compound."], "this_network": {"fragments": 70, "steps": {"with a saddle": 112, "dropped, since a fragment of theirs falls apart by itself": 1}, "layers": 17}, "how_steps_are_given": "Each functional's list is the reaction energy and the barrier (electronic, in eV), and log10 of the rate constant per second at 200, 300 and 400 °C. All are for the bare face, and count from reactants that lie apart, so crowding changes them. A rate is the constant times each reactant's coverage, and a landing's is for one site at its dose's pressure. The bonds and the prefactor are rev-vdW-DF2's, and the prefactor goes with the electronic barrier at 300 °C. The lists of fastest steps rank only scissions, chosen transfers and desorption, and not additions or most other reverse steps, which may be faster.", "cycle": {"simulation": "rev-vdW-DF2's at 125 °C", "outcome": "self-limited growth, off the film's composition, with solid C favoured; a dose converts or removes nearly all of the main solid within reach, so the amounts may depend on that assumed depth", "its last cycle's balance for each Ni atom, to two figures, without traces but with side reactions, which an endless supply of gas can make huge": "0.49 [NiCl2]2(g) + 2.9 SiH3N(CH3)2(g) → NiSi2(s) + 0.078 SiCl3N(CH3)2(g) + 0.053 SiHCl3(g) + 2.9 CH3NCH2(g) + 0.79 SiCl2(g) + 5.8 H2(g)", "doubt": "For its gases to leave at 125 °C, the model's crowding has to weaken their binding: SiCl2's by at least 1.2 eV. On a real face they may stay, or react in another way.", "route": "One closed route along that cycle's net flows, for one unit of NiSi2. Others run beside it, so its net reaction needn't be the balance.", "net": {"reaction": "1/2 [NiCl2]2(g) + 3 SiH3N(CH3)2(g) → NiSi2(s) + 3 CH3NCH2(g) + SiCl2(g) + 6 H2(g)", "electronic energy, and free energy at 200, 300 and 400 °C with each gas at 1 bar, in eV": {"rev-vdW-DF2": [1.93, -2.51, -3.27, -4.05], "r²SCAN+rVV10": [3.04, -1.39, -2.16, -2.94], "optB88-vdW": [2.3, -2.14, -2.91, -3.69], "RPBE": [1.9, -2.54, -3.31, -4.09]}, "agreement": "The functionals agree on the sign at 300 °C, where they differ by up to 1.15 eV, or 39% of its mean size.", "by_other_methods": {"about": "Enthalpy at 298 K, partly from measurement. The gases and the solid's free atoms are in each method, in Gaussians, with rev-vdW-DF2's vibrations. The atoms condense by their elements' measured enthalpies of sublimation (CRC Handbook, 2000), and a compound forms from its elements in rev-vdW-DF2. It has no spin–orbit coupling, whose lowering of a heavy atom would put deposition further downhill. No rate or simulation uses it. Against the tabulated enthalpies of 12 reductions of gaseous halides and oxides by H₂, the mean absolute error was 0.46 eV (20% of the mean size) in ωB97M-V, 0.55 (23%) in ωB97M(2) and 0.35 (15%) in CCSD(T). So ωB97M-V missed our pass mark (0.5 eV and 15%). On the 26 reactions by which the slabs' methods were checked, the mean absolute error was 0.72 eV (21% of the mean size) in ωB97M-V, 0.85 (25%) in ωB97M(2) and 0.32 (9.4%) in CCSD(T). On the 3 that burn ligands, the mean absolute error was 1.68 eV (2.7% of the mean size) in ωB97M-V, 1.68 (2.7%) in ωB97M(2) and 0.32 (2.1%) in CCSD(T) (on the 1 that gave a value). No scored case had Rh or Ir. The double hybrid ωB97M(2) can break down on Ni and Co complexes: it gives 4.0 eV for Ni(CO)4 → Ni + 4 CO, over twice CCSD(T)'s 1.9. No scored case had Co.", "enthalpy_at_25_°C_eV": {"ωB97M-V": 2.21, "ωB97M(2)": 2.43}}}, "doses": [{"dose": "NiCl2", "sum": "NiSi2(s) + 1/2 [NiCl2]2(g) → Ni2Si(s) + SiCl2(g)", "steps": [{"step": "[NiCl2]2(g) → 2 NiCl2*", "times": "1/2", "rev-vdW-DF2": [-6.69, 0.0, 3.5, 2.4, 1.1], "r²SCAN+rVV10": [0.0], "optB88-vdW": [-6.52, 0.0, 3.4, 2.2, 0.9], "RPBE": [-4.82, 0.0, 0.0, -1.1, -2.0]}, {"step": "NiCl2* + Si* → NiCl* + SiCl*", "note": "Its top is the highest of several saddles.", "rev-vdW-DF2": [0.03, 0.25, 10.1, 10.5, 10.9], "r²SCAN+rVV10": [0.01, 0.23, 10.2, 10.6, 10.9], "optB88-vdW": [0.05, 0.25, 10.0, 10.5, 10.8], "RPBE": [-0.15, 0.32, 9.3, 9.9, 10.3], "bonds_at_the_saddle": "Ni–Cl 2.33 Å, Cl–Si 2.99 Å", "log10_prefactor": 12.7}, {"step": "NiCl* → Ni* + Cl*", "rev-vdW-DF2": [0.12, 0.25, 9.9, 10.3, 10.7], "r²SCAN+rVV10": [0.23, 0.35, 8.9, 9.5, 10.0], "optB88-vdW": [0.05, 0.2, 10.4, 10.8, 11.1], "RPBE": [0.07, 0.21, 10.3, 10.7, 11.0], "bonds_at_the_saddle": "Ni–Cl 3.02 Å", "log10_prefactor": 12.6}, {"step": "SiCl* + Cl* → SiCl2*", "rev-vdW-DF2": [0.13, 0.24, 9.9, 10.3, 10.6], "r²SCAN+rVV10": [0.01, 0.18, 10.5, 10.8, 11.1], "optB88-vdW": [0.16, 0.25, 9.8, 10.2, 10.5], "RPBE": [0.35, 0.44, 7.7, 8.5, 9.1], "bonds_at_the_saddle": "Si–Cl 2.75 Å", "log10_prefactor": 12.4}, {"step": "SiCl2* → SiCl2(g)", "rev-vdW-DF2": [-10.8, -5.9, -2.6], "r²SCAN+rVV10": [3.21, 3.21, -16.2, -10.5, -6.4], "optB88-vdW": [2.56, 2.56, -9.3, -4.7, -1.5], "RPBE": [1.88, 1.88, -2.0, 1.3], "log10_prefactor": 17.8}, {"step": "Ni* → Ni(s)", "reaction_energy_eV": {"rev-vdW-DF2": -0.06, "r²SCAN+rVV10": -0.2, "optB88-vdW": -0.02, "RPBE": 0.08}}, {"step": "2/3 NiSi2(s) → 1/3 Ni2Si(s) + Si*", "times": "3", "reaction_energy_eV": {"rev-vdW-DF2": -0.32, "r²SCAN+rVV10": -0.2, "optB88-vdW": -0.32, "RPBE": -0.39}}, {"step": "1/2 Ni(s) + Si* → 1/2 NiSi2(s)", "times": "2", "reaction_energy_eV": {"rev-vdW-DF2": -0.05, "r²SCAN+rVV10": -0.16, "optB88-vdW": -0.03, "RPBE": 0.04}}]}, {"dose": "SiH3N(CH3)2", "sum": "Ni2Si(s) + 3 SiH3N(CH3)2(g) → 2 NiSi2(s) + 3 CH3NCH2(g) + 6 H2(g)", "steps": [{"step": "SiH3N(CH3)2(g) → SiH3N(CH3)2*", "times": "3", "rev-vdW-DF2": [-2.26, 0.0, 5.0, 4.9, 4.9], "r²SCAN+rVV10": [-2.56, 0.0, 5.0, 4.9, 4.9], "optB88-vdW": [-2.16, 0.0, 5.0, 4.9, 4.9], "RPBE": [-1.14, 0.0, 5.0, 4.9, 4.9]}, {"step": "SiH3N(CH3)2* → SiH2N(CH3)2* + H*", "times": "3", "rev-vdW-DF2": [-0.45, 0.16, 12.8, 13.0, 13.1], "r²SCAN+rVV10": [-0.59, 0.13, 13.0, 13.1, 13.1], "optB88-vdW": [-0.29, 0.18, 12.6, 12.8, 13.0], "RPBE": [-0.5, 0.07, 13.0, 13.1, 13.1], "bonds_at_the_saddle": "Si–H 2.03 Å", "log10_prefactor": 14.4}, {"step": "SiH2N(CH3)2* → SiHN(CH3)2* + H*", "times": "3", "rev-vdW-DF2": [0.24, 0.25, 11.1, 11.5, 11.8], "r²SCAN+rVV10": [0.31, 0.31, 10.3, 11.0, 11.4], "optB88-vdW": [0.25, 0.27, 10.9, 11.4, 11.7], "RPBE": [0.19, 0.21, 11.6, 11.9, 12.2], "bonds_at_the_saddle": "Si–H 2.30 Å", "log10_prefactor": 13.8}, {"step": "SiHN(CH3)2* → SiN(CH3)2* + H*", "times": "3", "rev-vdW-DF2": [0.23, 0.27, 10.9, 11.4, 11.7], "r²SCAN+rVV10": [0.28, 0.32, 10.4, 11.0, 11.4], "optB88-vdW": [0.25, 0.3, 10.6, 11.1, 11.5], "RPBE": [0.18, 0.22, 11.4, 11.8, 12.1], "bonds_at_the_saddle": "Si–H 2.37 Å", "log10_prefactor": 13.8}, {"step": "SiN(CH3)2* → N(CH3)2* + Si*", "times": "3", "rev-vdW-DF2": [0.08, 0.84, 5.1, 6.2], "r²SCAN+rVV10": [0.2, 0.92, 4.3, 5.5], "optB88-vdW": [0.08, 0.84, 5.1, 6.1], "RPBE": [0.29, 1.18, -0.1, 2.0], "bonds_at_the_saddle": "N–Si 2.71 Å", "log10_prefactor": 12.5}, {"step": "N(CH3)2* → CH3NCH2* + H*", "times": "3", "rev-vdW-DF2": [0.38, 0.81, 6.6, 7.8, 8.7], "r²SCAN+rVV10": [0.4, 0.86, 6.0, 7.4, 8.3], "optB88-vdW": [0.43, 0.85, 6.1, 7.5, 8.4], "RPBE": [0.11, 0.67, 8.0, 9.0, 9.7], "bonds_at_the_saddle": "C–H 1.65 Å", "log10_prefactor": 14.9}, {"step": "CH3NCH2* → CH3NCH2(g)", "times": "3", "rev-vdW-DF2": [1.5, 1.5, 1.5, 4.1, 5.9], "r²SCAN+rVV10": [1.66, 1.66, -0.2, 2.6, 4.6], "optB88-vdW": [1.52, 1.52, 1.3, 3.9, 5.7], "RPBE": [0.82, 0.82, 8.8, 10.0, 10.9], "log10_prefactor": 17.3}, {"step": "1/3 Ni2Si(s) + Si* → 2/3 NiSi2(s)", "times": "3", "reaction_energy_eV": {"rev-vdW-DF2": 0.32, "r²SCAN+rVV10": 0.2, "optB88-vdW": 0.32, "RPBE": 0.39}}, {"step": "2 H* → H2*", "times": "6", "rev-vdW-DF2": [-0.04, 0.4, 9.3, 10.1, 10.7], "r²SCAN+rVV10": [-0.05, 0.37, 9.7, 10.4, 10.9], "optB88-vdW": [-0.09, 0.4, 9.4, 10.2, 10.7], "RPBE": [-0.01, 0.47, 8.7, 9.6, 10.2], "bonds_at_the_saddle": "H–H 1.59 Å", "log10_prefactor": 13.7}, {"step": "H2* → H2(g)", "times": "6", "rev-vdW-DF2": [0.58, 0.58, 9.0, 9.9, 10.6], "r²SCAN+rVV10": [0.73, 0.73, 7.4, 8.6, 9.5], "optB88-vdW": [0.52, 0.52, 9.7, 10.5, 11.1], "RPBE": [0.37, 0.37, 11.2, 11.7, 12.1], "log10_prefactor": 15.0}]}]}, "competing_reactions": {"fastest_steps_of_each_reactant_and_ligand": {"NiCl2*": [{"step": "NiCl2* → NiCl* + Cl*", "rev-vdW-DF2": [-0.18, 0.22, 10.5, 10.9, 11.2], "r²SCAN+rVV10": [-0.25, 0.22, 10.4, 10.8, 11.1], "optB88-vdW": [-0.13, 0.24, 10.2, 10.7, 11.0], "RPBE": [-0.12, 0.22, 10.4, 10.8, 11.1], "bonds_at_the_saddle": "Ni–Cl 2.87 Å", "log10_prefactor": 12.8}, {"step": "NiCl2* + Si* → NiCl* + SiCl*", "values": "as above"}, {"step": "NiCl2* + SiH3* → NiCl* + SiH3Cl*", "note": "In DFT further bonds parted beyond its top.", "rev-vdW-DF2": [0.38, 1.07, 1.6, 3.7, 5.1], "r²SCAN+rVV10": [0.45, 1.25, -0.3, 2.0, 3.7], "optB88-vdW": [0.33, 0.92, 3.2, 5.0, 6.2], "RPBE": [0.31, 0.96, 4.6, 5.9], "bonds_at_the_saddle": "Ni–Cl 2.94 Å, Cl–Si 2.52 Å", "log10_prefactor": 13.0}, {"step": "NiCl2* → NiCl2(g)", "rev-vdW-DF2": [3.88, 3.88, -23.6, -16.5, -11.6], "r²SCAN+rVV10": [3.69, 3.69, -21.6, -14.9, -10.2], "optB88-vdW": [3.79, 3.79, -22.5, -15.7, -10.9], "RPBE": [2.74, 2.74, -11.5, -6.5, -3.1], "log10_prefactor": 17.6}], "SiH3N(CH3)2*": [{"step": "SiH3N(CH3)2* → SiH2N(CH3)2* + H*", "values": "as above"}, {"step": "SiH3N(CH3)2* → N(CH3)2* + SiH3*", "rev-vdW-DF2": [-0.28, 0.89, 3.4, 5.1, 6.3], "r²SCAN+rVV10": [-0.41, 0.93, 3.0, 4.7, 6.0], "optB88-vdW": [-0.17, 0.89, 3.4, 5.1, 6.3], "RPBE": [-0.08, 1.05, 1.7, 3.7, 5.1], "bonds_at_the_saddle": "N–Si 2.17 Å", "log10_prefactor": 13.0}, {"step": "SiH3N(CH3)2* → SiH3N(CH3)2(g)", "rev-vdW-DF2": [2.26, 2.26, -4.7, -0.6, 2.3], "r²SCAN+rVV10": [2.56, 2.56, -7.9, -3.2, 0.0], "optB88-vdW": [2.16, 2.16, 0.3, 3.0], "RPBE": [1.14, 1.14, 7.2, 9.2, 10.6], "log10_prefactor": 19.3}]}, "the_precursor_alone": {"about": "One dose and purge of the precursor on the clean face at 400 °C, in rev-vdW-DF2's simulation.", "gases_given_off_less_taken_up_per_nm2": {"NiCl2(g)": -29, "Cl2(g)": 16, "SiCl4(g)": 5.0, "[NiCl2]2(g)": -0.12}, "left_on_each_nm2": {"Ni*": 3.8, "NiCl2*": 3.4, "Cl*": 0.57, "NiCl*": 0.13}, "doubt": "For its gases to leave at 400 °C, the model's crowding has to weaken their binding: Cl2's by at least 2.0 eV. On a real face they may stay, or react in another way.", "one_of_its_routes": "NiCl2(g) → Ni(s) + Cl2(g)", "steps": [{"step": "NiCl2(g) → NiCl2*", "rev-vdW-DF2": [-3.88, 0.0, 3.4, 3.8, 3.8], "r²SCAN+rVV10": [-3.69, 0.0, 3.2, 3.8, 3.8], "optB88-vdW": [-3.79, 0.0, 3.5, 3.8, 3.8], "RPBE": [-2.74, 0.0, 3.9, 3.8, 3.8]}, {"step": "NiCl2* → NiCl* + Cl*", "values": "as above"}, {"step": "NiCl* → Ni* + Cl*", "values": "as above"}, {"step": "2 Cl* → Cl2(g)", "note": "No minimum was found for Cl2*, whose pieces stand for it.", "rev-vdW-DF2": [4.29, 4.29, -29.4, -21.6, -16.1], "r²SCAN+rVV10": [4.76, 4.76, -34.3, -25.7, -19.6], "optB88-vdW": [4.29, 4.29, -29.3, -21.5, -16.0], "RPBE": [3.57, 3.57, -21.7, -15.2, -10.7], "log10_prefactor": 16.2}, {"step": "Ni* → Ni(s)", "values": "as above"}]}, "by_thermodynamics": {"about": "Each reactant's most favourable overall reaction by itself or with the film, whatever its rate, among the calculated solids and this network's gases, by rev-vdW-DF2's free energy at 300 °C.", "NiCl2": {"reaction": "55/14 Ni2Si(s) + NiCl2(g) → 2/7 Ni31Si12(s) + 1/2 SiCl4(g)", "electronic energy, and free energy at 200, 300 and 400 °C with each gas at 1 bar, in eV": {"rev-vdW-DF2": [-2.46, -1.95, -1.85, -1.75], "r²SCAN+rVV10": [-2.12, -1.62, -1.51, -1.41], "optB88-vdW": [-2.48, -1.97, -1.86, -1.76], "RPBE": [-1.92, -1.41, -1.31, -1.21]}, "agreement": "The functionals agree on the sign at 300 °C, where they differ by up to 0.55 eV, or 34% of its mean size."}, "SiH3N(CH3)2": {"reaction": "SiH3N(CH3)2(g) → 1/4 Si3N4(s) + 1/4 SiC(s) + H2(g) + 7/4 CH4(g)", "electronic energy, and free energy at 200, 300 and 400 °C with each gas at 1 bar, in eV": {"rev-vdW-DF2": [-2.97, -3.84, -4.0, -4.16], "r²SCAN+rVV10": [-3.24, -4.11, -4.27, -4.43], "optB88-vdW": [-3.0, -3.87, -4.04, -4.19], "RPBE": [-2.63, -3.5, -3.66, -3.82]}, "agreement": "The functionals agree on the sign at 300 °C, where they differ by up to 0.61 eV, or 15% of its mean size."}}, "decomposition_in_the_gas": {"method": "Single points in Gaussian bases in our DFT code, on PBE0-D3(BJ) structures, for the single steps that a search with the learned potential OrbMol-v2 found likeliest. Saddles have transition-state theory's rates, and bonds that break without one a ceiling, from rejoining at every collision. The rates are for 10 Pa of the vapour in 100 Pa of N2, and are forward ones alone, so less is lost where the products rejoin. Surfaces, chains and routes of several steps aren't counted, and can be far faster. Against 5 measured rates of silanes' and aluminium alkyls' eliminations at high pressure, the rates were off by a mean factor of 18.1 in ωB97M-V, 19.8 in PBE0-D3(BJ) and 86.0 in r²SCAN-D4. As free-energy barriers, in ωB97M-V, 8 differences between them of over 0.2 eV (0.68 on average) were 29% off, and 100% had the right sign. So ωB97M-V missed our pass mark (tenfold, with differences under 50% off and 85% right in sign). No transition metal's rate was checked, nor the slowing at low pressure. These rates aren't in the simulation.", "NiCl2": {"fastest_at_400_°C": "NiCl2 → NiCl + Cl", "doubts": ["These are the rates of the route through single NiCl2 alone, and neither the vapour's rate nor a ceiling on it: at 300 °C it's mostly oligomers, which may decompose far faster by themselves."], "log10 of the calculated channels' forward rate per second at 200, 300 and 400 °C": {"ωB97M-V": [-29.8, -21.9, -16.8], "PBE0-D3(BJ)": [-31.4, -23.2, -17.9], "r²SCAN-D4": [-35.1, -26.2, -20.6], "ωB97M(2)": [-28.6, -20.9, -16.0], "CCSD(T)": [-32.5, -24.1, -18.7]}, "notes_on_the_results": {"doubts": ["The splitting of Ni2Cl4 isn't counted as decomposition. In ωB97M-V, under 0.1% of the formula units in 10 Pa are single NiCl2 at 100 °C, and 96.7% at 400 °C. The total lacks their reactions with each other, and the oligomers' own channels."]}}, "SiH3N(CH3)2": {"fastest_at_400_°C": "SiH3N(CH3)2 → SiHN(CH3)2 + H2", "log10 of the calculated channels' forward rate per second at 200, 300 and 400 °C": {"ωB97M-V": [-14.8, -9.8, -6.3], "PBE0-D3(BJ)": [-13.4, -8.7, -5.3], "r²SCAN-D4": [-12.9, -8.3, -4.9], "ωB97M(2)": [-15.8, -10.6, -7.0], "CCSD(T)": [-15.0, -10.0, -6.5]}}}}, "simulated_growth": {"about": "Simulated every 25 °C. Growth is the metal's atoms a nm² in the last cycle, and counts from 0.15. It's unlimited, as in chemical vapour deposition, if it's over 30 or if a dose of the precursor by itself still deposits over a quarter as much after 200 to 1,900 s of it, on the shared steps, which lack any traps or routes that this cycle's add. That deposit may then still be changing, by tenfold or more. What one reactant deposits otherwise is named at about that share, and etching is a net loss of the metal. Such rates assume an endless supply of gas. Self-limited growth needn't be saturated, since the cycle may clear the residues that stop a reactant by itself. A window is where growth is self-limited, the metal's share of the deposit is within 9 at.% of the film's, the precursor doesn't go on depositing with its residues, and no foreign solid is named. One is named only if it's favoured at the end of every dose (in unlimited growth, of the precursor's), among the elements and the incomplete set of compounds, nearly all binary, that were calculated. The face also has to hold over one atom a nm² of each of its foreign elements, even if only in whole ligands, so a solid may be favoured within a window too. Of several, the one that gains most for each of its atoms is named, though another may be more stable. All four functionals put every checked deposition from a halide, a carbonyl or RuO4 too far uphill, by about half of its enthalpy's mean size, so a lack of growth, or etching, may be false even where they agree.", "doubt": "For this halide the functionals may err downhill. rev-vdW-DF2's enthalpy of NiCl2(g) → Ni(s) + Cl2(g) at 25 °C is 0.29 eV, 63% under CCSD(T)'s 0.78 (which uses the metal's measured sublimation), and optB88-vdW's is near it. So their growth, above all by the precursor alone, may be false or begin too cold. Any metal from the precursor by itself grows at this compound face's rates, though it would soon cover the face, so such growth may be false. In rev-vdW-DF2 NiCl2's dose is over 10,000 times its vapour pressure at 50 to 275 °C, so it would probably just condense there. The model doesn't let it, so any growth there may be false. Growth counts as self-limited at 400 to 650 °C in RPBE, though it's unlimited at a lower temperature. Only thresholds tell the two apart, so it may still rise in step with the dose. In rev-vdW-DF2 at 50 to 400 °C a dose converts or removes nearly all of the main solid in the one layer within reach, so with a deeper reach it might go on. Near or below the simulated amounts of Si*, DFT's layers rebuild the face or react, so their saturation is unsure, and a real face may go on reacting.", "rev-vdW-DF2": {"outcomes": {"50 to 175 °C": "self-limited growth, off the film's composition, with solid C favoured; a dose converts or removes nearly all of the main solid within reach, so the amounts may depend on that assumed depth", "200 to 650 °C": "unlimited growth, off the film's composition, with solid C favoured; a dose converts or removes nearly all of the main solid within reach, so the amounts may depend on that assumed depth"}, "°C": [100, 150, 200, 250, 300, 350, 400], "Ni in a cycle": [12, 21, 30, 33, 49, 55, 58], "Si in a cycle": [24, 42, 61, 66, 99, 110, 120], "Ni from the precursor alone": [0, 0.089, 0.76, 3.0, 6.7, 11, 16]}, "r²SCAN+rVV10": {"outcomes": {"50 °C": "self-limited growth, off the film's composition; a dose converts or removes nearly all of the main solid within reach, so the amounts may depend on that assumed depth", "75 °C": "self-limited growth, off the film's composition, with solid C favoured", "100 to 150 °C": "self-limited growth, off the film's composition, with solid C favoured; a dose converts or removes nearly all of the main solid within reach, so the amounts may depend on that assumed depth", "175 to 650 °C": "unlimited growth, off the film's composition, with solid C favoured; a dose converts or removes nearly all of the main solid within reach, so the amounts may depend on that assumed depth"}, "°C": [100, 150, 200, 250, 300, 350, 400], "Ni in a cycle": [12, 27, 31, 32, 46, 52, 51], "Si in a cycle": [23, 54, 62, 63, 92, 100, 100], "Ni from the precursor alone": [0, 0, 0.02, 0, 0, 0, 0]}, "optB88-vdW": {"outcomes": {"50 °C": "self-limited growth, off the film's composition; a dose converts or removes nearly all of the main solid within reach, so the amounts may depend on that assumed depth", "75 to 200 °C": "self-limited growth, off the film's composition, with solid C favoured; a dose converts or removes nearly all of the main solid within reach, so the amounts may depend on that assumed depth", "225 to 650 °C": "unlimited growth, off the film's composition, with solid C favoured; a dose converts or removes nearly all of the main solid within reach, so the amounts may depend on that assumed depth"}, "°C": [100, 150, 200, 250, 300, 350, 400], "Ni in a cycle": [12, 14, 29, 39, 45, 45, 45], "Si in a cycle": [24, 28, 58, 77, 90, 90, 90], "Ni from the precursor alone": [0, 0.03, 0.068, 0.3, 0.74, 2.4]}, "RPBE": {"outcomes": {"50 °C": "self-limited growth, off the film's composition", "75 °C": "self-limited growth, off the film's composition, with solid C favoured; a dose converts or removes nearly all of the main solid within reach, so the amounts may depend on that assumed depth", "100 to 300 °C": "self-limited growth, off the film's composition; a dose converts or removes nearly all of the main solid within reach, so the amounts may depend on that assumed depth", "325 to 375 °C": "unlimited growth, off the film's composition; a dose converts or removes nearly all of the main solid within reach, so the amounts may depend on that assumed depth", "400 to 650 °C": "self-limited growth, off the film's composition; a dose converts or removes nearly all of the main solid within reach, so the amounts may depend on that assumed depth"}, "°C": [100, 150, 200, 250, 300, 350, 400], "Ni in a cycle": [16, 19, 20, 20, 24, 34, 29], "Si in a cycle": [18, 23, 25, 25, 29, 38, 34], "Ni from the precursor alone": [0, 0, 0, 0, 0, 0, 0]}, "rev-vdW-DF2, if every adsorbate crowds every other": {"50 to 150 °C": "no growth of Ni2Si, with solid NiCl2 favoured", "175 °C": "unlimited growth, off the film's composition, with solid NiCl2 favoured", "200 to 250 °C": "self-limited growth, off the film's composition; a dose converts or removes nearly all of the main solid within reach, so the amounts may depend on that assumed depth", "275 to 300 °C": "unlimited growth, off the film's composition, with solid NiCl2 favoured; a dose converts or removes nearly all of the main solid within reach, so the amounts may depend on that assumed depth", "325 to 650 °C": "unlimited growth, off the film's composition; a dose converts or removes nearly all of the main solid within reach, so the amounts may depend on that assumed depth"}, "rev-vdW-DF2, if a metal atom can join or leave the film with one halogen, as at a kink": {"50 to 150 °C": "self-limited growth, off the film's composition, with solid C favoured; a dose converts or removes nearly all of the main solid within reach, so the amounts may depend on that assumed depth", "175 to 650 °C": "unlimited growth, off the film's composition, with solid C favoured; a dose converts or removes nearly all of the main solid within reach, so the amounts may depend on that assumed depth"}}, "one_simulated_cycle": {"about": "Cycle 12 of rev-vdW-DF2's simulation at 125 °C, on each nm². Only the largest amounts are given.", "doses": [{"dose": "NiCl2", "gases_given_off_less_taken_up": {"SiCl2(g)": 8.8, "[NiCl2]2(g)": -6.2, "H2(g)": 0.43, "NiCl2(g)": -0.24, "SiHCl3(g)": 0.065, "CH3NCH2(g)": 0.043, "HCN(g)": 0.035}, "left_after_its_purge": {"SiCl*": 6.9, "CH3NC*": 3.4, "CHNC*": 2.0, "SiCl2*": 0.22, "SiCl3*": 0.12, "CH2NC*": 0.12}, "change_in_solids": {"Ni2Si(s)": 8.4, "NiSi2(s)": -5.0, "NiSi(s)": 0.36, "Ni3Si2(s)": 0.18}}, {"dose": "SiH3N(CH3)2", "gases_given_off_less_taken_up": {"H2(g)": 74, "SiH3N(CH3)2(g)": -37, "CH3NCH2(g)": 36, "SiCl3N(CH3)2(g)": 1.0, "SiHCl3(g)": 0.61, "SiH2Cl2(g)": 0.089}, "left_after_its_purge": {"Si*": 15, "CH3NC*": 4.0, "CHNC*": 1.6, "CH2NC*": 0.073}, "change_in_solids": {"NiSi2(s)": 18, "Ni2Si(s)": -8.4, "NiSi(s)": -0.36, "Ni3Si2(s)": -0.18}}]}, "simulated_window_up_to_400_°C": {"rev-vdW-DF2": "none", "r²SCAN+rVV10": "none", "optB88-vdW": "none", "RPBE": "none", "agreement": "No functional has one.", "rev-vdW-DF2, if every adsorbate crowds every other": "none", "rev-vdW-DF2, if a metal atom can join or leave the film with one halogen, as at a kink": "none", "self-limited growth, without the window's other conditions": {"rev-vdW-DF2": "50 to 175 °C", "r²SCAN+rVV10": "50 to 150 °C", "optB88-vdW": "50 to 200 °C", "RPBE": "50 to 300 and 400 °C"}}}